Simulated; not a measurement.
{"material": "Si₀.₃₇₅Ge₀.₆₂₅/Si on Si(110)", "family": "junctions of silicon, germanium and tin", "design": {"substrate": "Si", "face": "110", "first": "Si0.375Ge0.625", "second": "Si"}, "junction": "Si₀.₃₇₅Ge₀.₆₂₅/Si on Si(110)", "substrate": "Si", "face": "110", "method": "VASP. Each layer is strained to the substrate's lattice and relaxed in r²SCAN+rVV10. Its band edges are HSE06's, plus the shift that spin–orbit coupling gives the valence edge in r²SCAN. A superlattice of the two, relaxed in r²SCAN, lines them up. An alloy's conduction edge is the centre of its lowest unfolded valley. Its valence edge comes from the centre of its cell's three top levels, split again by the standard three-band formula, with its parents' calculated splitting under this strain and the cell's own strength of spin–orbit coupling.", "check_against_measurements": {"summary": "Against 19 measured junctions on (001), the barrier for holes missed by 0.10 eV on average, which passed narrowly. Most were measured by only one laboratory each, 17 have pure silicon as one side, and only three differ in tin, by up to 10%. The four barriers for electrons all join silicon to alloys with at most 35% germanium, so those in germanium-rich or tin alloys are unchecked, as are junctions of germanium with its tin alloys, the (110) face and the gaps.", "properties": {"barrier for holes": {"bar": "met", "least_change_taken_as_resolved": "0.2 eV"}, "barrier for electrons": {"bar": "missed, with only four measured junctions against the six needed, though those were 0.05 eV off on average", "least_change_taken_as_resolved": "0.2 eV"}}}, "limits": "The atoms are at rest and the interfaces abrupt. Each layer is taken as coherent and uniform, whether or not it could be grown so. This method's gaps are mostly too small, by up to about 0.3 eV in cubic III–V compounds, 0.5 in cubic II–VI ones and 0.9 in ZnO, so it can close a narrow gap that is really open. Against the centre of the top levels in cells of 256 atoms, in r²SCAN without spin–orbit coupling, an alloy's valence edge was mostly within 0.04 eV, but up to 0.12 too low in alloys of very unlike anions, whose highest, partly localised level lay up to 0.18 above it. The small cell also mixes the valleys, so the conduction edge can lie 0.3 eV above the cell's lowest level, and is then uncertain by about 0.1.", "definition": "A barrier is the step in energy that a carrier meets in passing from the first layer into the second, as the mean of the superlattice's two interfaces. For electrons it is the second layer's conduction edge less the first's, and for holes the first layer's valence edge less the second's.", "barriers_eV": {"HSE06": {"electrons": -0.13, "holes": 0.642}, "HSE06 with spin–orbit coupling": {"electrons": -0.13, "holes": 0.678}}, "alignment_as_calculated": "of type II, with electrons in the second layer and holes in the first, whose edges lie 0.45 eV apart, though its smaller barrier is near enough to zero for the method's error to change the type", "first_layer": {"material": "Si0.375Ge0.625", "cell": "one special quasirandom structure of 32 atoms", "unstrained_a_by_Vegards_law_A": 5.568, "mean_strain_in_plane_percent": -2.44, "strain_along_growth_axis_percent": 1.05, "mean_tensile_stress_in_plane_GPa": -4.8, "mean_bond_lengths_A": {"Ge–Ge": 2.409, "Si–Ge": 2.371, "Si–Si": 2.337}, "band_gap_eV": {"HSE06": 0.626, "HSE06 with spin–orbit coupling": 0.575}, "HSE06_valleys_above_conduction_edge_eV": {"Δ": [0.3, 0.29, 0.0], "X": [0.41, 0.4, 0.01], "L": [0.9, 0.89, 0.45, 0.46], "Γ": [1.55]}, "splitting_of_top_two_valence_bands_from_its_parents_under_this_strain_eV": 0.117, "small_cells_own_highest_level_above_the_valence_edge_eV": -0.002, "structure_before_relaxing": {"cell_A": [[7.682, 0.0, 0.0], [0.0, 10.864, 0.0], [0.0, 0.0, 7.992]], "symbols": ["Si", "Ge", "Ge", "Ge", "Si", "Si", "Si", "Ge", "Ge", "Ge", "Si", "Ge", "Ge", "Ge", "Ge", "Si", "Si", "Ge", "Si", "Ge", "Si", "Ge", "Ge", "Si", "Ge", "Ge", "Ge", "Ge", "Ge", "Si", "Ge", "Si"], "positions_A": [[0.0, 0.0, 0.999], [0.0, 1.358, 2.997], [1.92, 2.716, 2.997], [1.92, 4.074, 0.999], [0.0, 0.0, 4.995], [0.0, 1.358, 6.993], [1.92, 2.716, 6.993], [1.92, 4.074, 4.995], [0.0, 5.432, 0.999], [0.0, 6.79, 2.997], [1.92, 8.148, 2.997], [1.92, 9.506, 0.999], [0.0, 5.432, 4.995], [0.0, 6.79, 6.993], [1.92, 8.148, 6.993], [1.92, 9.506, 4.995], [3.841, 0.0, 0.999], [3.841, 1.358, 2.997], [5.762, 2.716, 2.997], [5.762, 4.074, 0.999], [3.841, 0.0, 4.995], [3.841, 1.358, 6.993], [5.762, 2.716, 6.993], [5.762, 4.074, 4.995], [3.841, 5.432, 0.999], [3.841, 6.79, 2.997], [5.762, 8.148, 2.997], [5.762, 9.506, 0.999], [3.841, 5.432, 4.995], [3.841, 6.79, 6.993], [5.762, 8.148, 6.993], [5.762, 9.506, 4.995]]}, "structure_after_relaxing": {"cell_A": [[7.682, 0.0, 0.0], [0.0, 10.864, 0.0], [0.0, 0.0, 7.957]], "symbols": ["Si", "Ge", "Ge", "Ge", "Si", "Si", "Si", "Ge", "Ge", "Ge", "Si", "Ge", "Ge", "Ge", "Ge", "Si", "Si", "Ge", "Si", "Ge", "Si", "Ge", "Ge", "Si", "Ge", "Ge", "Ge", "Ge", "Ge", "Si", "Ge", "Si"], "positions_A": [[0.002, 0.038, 0.971], [-0.029, 1.318, 2.993], [1.925, 2.708, 2.986], [1.921, 4.029, 0.959], [0.005, -0.005, 4.997], [0.022, 1.313, 6.953], [1.897, 2.677, 6.959], [1.922, 4.025, 5.008], [0.002, 5.452, 1.0], [0.026, 6.81, 2.997], [1.918, 8.205, 3.013], [1.92, 9.518, 1.017], [-0.022, 5.416, 4.969], [-0.007, 6.787, 6.951], [1.946, 8.179, 6.932], [1.92, 9.52, 4.952], [3.841, 0.022, 0.998], [3.871, 1.315, 2.994], [5.757, 2.725, 3.012], [5.759, 4.033, 1.018], [3.837, -0.021, 4.97], [3.817, 1.309, 6.953], [5.786, 2.702, 6.933], [5.758, 4.034, 4.952], [3.838, 5.47, 0.968], [3.815, 6.809, 2.995], [5.765, 8.213, 3.01], [5.763, 9.54, 0.983], [3.863, 5.435, 4.999], [3.848, 6.79, 6.95], [5.735, 8.186, 6.934], [5.763, 9.542, 4.984]]}}, "second_layer": {"material": "Si", "cell": "four atoms", "unstrained_a_by_Vegards_law_A": 5.432, "mean_strain_in_plane_percent": 0.0, "strain_along_growth_axis_percent": -0.0, "mean_tensile_stress_in_plane_GPa": 0.0, "mean_bond_lengths_A": {"Si–Si": 2.352}, "band_gap_eV": {"HSE06": 1.138, "HSE06 with spin–orbit coupling": 1.123}, "HSE06_valleys_above_conduction_edge_eV": {"Δ": [-0.0, -0.0, 0.0], "X": [0.15, 0.15, 0.15], "L": [1.1, 1.1, 1.1, 1.1], "Γ": [2.18]}, "r2SCAN_splitting_of_top_two_valence_bands_eV": 0.0, "structure_before_relaxing": {"cell_A": [[3.841, 0.0, 0.0], [0.0, 5.432, 0.0], [0.0, 0.0, 3.841]], "symbols": ["Si", "Si", "Si", "Si"], "positions_A": [[0.0, 0.0, 0.96], [0.0, 1.358, 2.881], [1.92, 2.716, 2.881], [1.92, 4.074, 0.96]]}, "structure_after_relaxing": {"cell_A": [[3.841, 0.0, 0.0], [0.0, 5.432, 0.0], [0.0, 0.0, 3.841]], "symbols": ["Si", "Si", "Si", "Si"], "positions_A": [[0.0, 0.0, 0.96], [0.0, 1.358, 2.881], [1.92, 2.716, 2.881], [1.92, 4.074, 0.96]]}}, "superlattice_before_relaxing": {"cell_A": [[7.682, 0.0, 0.0], [0.0, 10.864, 0.0], [0.0, 0.0, 31.277]], "symbols": ["Si", "Ge", "Ge", "Ge", "Si", "Si", "Si", "Ge", "Ge", "Ge", "Si", "Ge", "Ge", "Ge", "Ge", "Si", "Si", "Ge", "Si", "Ge", "Si", "Ge", "Ge", "Si", "Ge", "Ge", "Ge", "Ge", "Ge", "Si", "Ge", "Si", "Si", "Ge", "Ge", "Ge", "Si", "Si", "Si", "Ge", "Ge", "Ge", "Si", "Ge", "Ge", "Ge", "Ge", "Si", "Si", "Ge", "Si", "Ge", "Si", "Ge", "Ge", "Si", "Ge", "Ge", "Ge", "Ge", "Ge", "Si", "Ge", "Si", "Si", "Si", "Si", "Si", "Si", "Si", "Si", "Si", "Si", "Si", "Si", "Si", "Si", "Si", "Si", "Si", "Si", "Si", "Si", "Si", "Si", "Si", "Si", "Si", "Si", "Si", "Si", "Si", "Si", "Si", "Si", "Si", "Si", "Si", "Si", "Si", "Si", "Si", "Si", "Si", "Si", "Si", "Si", "Si", "Si", "Si", "Si", "Si", "Si", "Si", "Si", "Si", "Si", "Si", "Si", "Si", "Si", "Si", "Si", "Si", "Si", "Si", "Si", "Si"], "positions_A": [[0.002, 0.038, 0.971], [7.653, 1.318, 2.993], [1.925, 2.708, 2.986], [1.921, 4.029, 0.959], [0.005, 10.859, 4.997], [0.022, 1.313, 6.953], [1.897, 2.677, 6.959], [1.922, 4.025, 5.008], [0.002, 5.452, 1.0], [0.026, 6.81, 2.997], [1.918, 8.205, 3.013], [1.92, 9.518, 1.017], [7.66, 5.416, 4.969], [7.675, 6.787, 6.951], [1.946, 8.179, 6.932], [1.92, 9.52, 4.952], [3.841, 0.022, 0.998], [3.871, 1.315, 2.994], [5.757, 2.725, 3.012], [5.759, 4.033, 1.018], [3.837, 10.843, 4.97], [3.817, 1.309, 6.953], [5.786, 2.702, 6.933], [5.758, 4.034, 4.952], [3.838, 5.47, 0.968], [3.815, 6.809, 2.995], [5.765, 8.213, 3.01], [5.763, 9.54, 0.983], [3.863, 5.435, 4.999], [3.848, 6.79, 6.95], [5.735, 8.186, 6.934], [5.763, 9.542, 4.984], [0.002, 0.038, 8.928], [7.653, 1.318, 10.95], [1.925, 2.708, 10.942], [1.921, 4.029, 8.916], [0.005, 10.859, 12.954], [0.022, 1.313, 14.91], [1.897, 2.677, 14.915], [1.922, 4.025, 12.964], [0.002, 5.452, 8.956], [0.026, 6.81, 10.953], [1.918, 8.205, 10.969], [1.92, 9.518, 8.974], [7.66, 5.416, 12.925], [7.675, 6.787, 14.908], [1.946, 8.179, 14.888], [1.92, 9.52, 12.908], [3.841, 0.022, 8.955], [3.871, 1.315, 10.95], [5.757, 2.725, 10.968], [5.759, 4.033, 8.974], [3.837, 10.843, 12.926], [3.817, 1.309, 14.91], [5.786, 2.702, 14.89], [5.758, 4.034, 12.908], [3.838, 5.47, 8.924], [3.815, 6.809, 10.952], [5.765, 8.213, 10.967], [5.763, 9.54, 8.94], [3.863, 5.435, 12.956], [3.848, 6.79, 14.907], [5.735, 8.186, 14.89], [5.763, 9.542, 12.94], [0.0, 0.0, 16.874], [0.0, 1.358, 18.794], [1.92, 2.716, 18.794], [1.92, 4.074, 16.874], [0.0, 0.0, 20.715], [0.0, 1.358, 22.635], [1.92, 2.716, 22.635], [1.92, 4.074, 20.715], [0.0, 0.0, 24.556], [0.0, 1.358, 26.476], [1.92, 2.716, 26.476], [1.92, 4.074, 24.556], [0.0, 0.0, 28.397], [0.0, 1.358, 30.317], [1.92, 2.716, 30.317], [1.92, 4.074, 28.397], [0.0, 5.432, 16.874], [0.0, 6.79, 18.794], [1.92, 8.148, 18.794], [1.92, 9.506, 16.874], [0.0, 5.432, 20.715], [0.0, 6.79, 22.635], [1.92, 8.148, 22.635], [1.92, 9.506, 20.715], [0.0, 5.432, 24.556], [0.0, 6.79, 26.476], [1.92, 8.148, 26.476], [1.92, 9.506, 24.556], [0.0, 5.432, 28.397], [0.0, 6.79, 30.317], [1.92, 8.148, 30.317], [1.92, 9.506, 28.397], [3.841, 0.0, 16.874], [3.841, 1.358, 18.794], [5.762, 2.716, 18.794], [5.762, 4.074, 16.874], [3.841, 0.0, 20.715], [3.841, 1.358, 22.635], [5.762, 2.716, 22.635], [5.762, 4.074, 20.715], [3.841, 0.0, 24.556], [3.841, 1.358, 26.476], [5.762, 2.716, 26.476], [5.762, 4.074, 24.556], [3.841, 0.0, 28.397], [3.841, 1.358, 30.317], [5.762, 2.716, 30.317], [5.762, 4.074, 28.397], [3.841, 5.432, 16.874], [3.841, 6.79, 18.794], [5.762, 8.148, 18.794], [5.762, 9.506, 16.874], [3.841, 5.432, 20.715], [3.841, 6.79, 22.635], [5.762, 8.148, 22.635], [5.762, 9.506, 20.715], [3.841, 5.432, 24.556], [3.841, 6.79, 26.476], [5.762, 8.148, 26.476], [5.762, 9.506, 24.556], [3.841, 5.432, 28.397], [3.841, 6.79, 30.317], [5.762, 8.148, 30.317], [5.762, 9.506, 28.397]]}, "superlattice_after_relaxing": {"cell_A": [[7.682, 0.0, 0.0], [0.0, 10.864, 0.0], [0.0, 0.0, 31.277]], "symbols": ["Si", "Ge", "Ge", "Ge", "Si", "Si", "Si", "Ge", "Ge", "Ge", "Si", "Ge", "Ge", "Ge", "Ge", "Si", "Si", "Ge", "Si", "Ge", "Si", "Ge", "Ge", "Si", "Ge", "Ge", "Ge", "Ge", "Ge", "Si", "Ge", "Si", "Si", "Ge", "Ge", "Ge", "Si", "Si", "Si", "Ge", "Ge", "Ge", "Si", "Ge", "Ge", "Ge", "Ge", "Si", "Si", "Ge", "Si", "Ge", "Si", "Ge", "Ge", "Si", "Ge", "Ge", "Ge", "Ge", "Ge", "Si", "Ge", "Si", "Si", "Si", "Si", "Si", "Si", "Si", "Si", "Si", "Si", "Si", "Si", "Si", "Si", "Si", "Si", "Si", "Si", "Si", "Si", "Si", "Si", "Si", "Si", "Si", "Si", "Si", "Si", "Si", "Si", "Si", "Si", "Si", "Si", "Si", "Si", "Si", "Si", "Si", "Si", "Si", "Si", "Si", "Si", "Si", "Si", "Si", "Si", "Si", "Si", "Si", "Si", "Si", "Si", "Si", "Si", "Si", "Si", "Si", "Si", "Si", "Si", "Si", "Si", "Si"], "positions_A": [[-0.002, 0.035, 0.979], [7.649, 1.311, 3.002], [1.923, 2.706, 2.982], [1.921, 4.045, 0.964], [0.006, 10.861, 5.007], [0.023, 1.315, 6.96], [1.896, 2.68, 6.965], [1.921, 4.023, 5.008], [-0.003, 5.476, 0.965], [0.024, 6.815, 2.984], [1.919, 8.213, 3.011], [1.92, 9.508, 0.998], [7.659, 5.418, 4.961], [7.674, 6.787, 6.95], [1.947, 8.181, 6.934], [1.92, 9.522, 4.954], [3.843, 0.032, 0.966], [3.874, 1.309, 2.981], [5.759, 2.728, 3.013], [5.761, 4.028, 1.013], [3.836, 10.847, 4.967], [3.816, 1.312, 6.953], [5.787, 2.705, 6.937], [5.758, 4.034, 4.954], [3.843, 5.479, 0.977], [3.816, 6.816, 3.004], [5.763, 8.224, 3.006], [5.762, 9.519, 0.947], [3.862, 5.437, 5.005], [3.848, 6.79, 6.957], [5.734, 8.188, 6.936], [5.762, 9.547, 4.985], [0.001, 0.04, 8.933], [7.651, 1.315, 10.956], [1.925, 2.708, 10.957], [1.921, 4.029, 8.926], [0.005, 10.861, 12.962], [0.021, 1.317, 14.914], [1.896, 2.696, 14.954], [1.922, 4.025, 12.983], [0.002, 5.456, 8.964], [0.028, 6.814, 10.966], [1.919, 8.211, 10.977], [1.92, 9.52, 8.979], [7.659, 5.423, 12.943], [7.675, 6.768, 14.952], [1.948, 8.178, 14.908], [1.921, 9.516, 12.922], [3.841, 0.025, 8.957], [3.872, 1.312, 10.957], [5.758, 2.726, 10.973], [5.759, 4.034, 8.981], [3.838, 10.846, 12.939], [3.819, 1.315, 14.922], [5.788, 2.723, 14.903], [5.759, 4.035, 12.91], [3.838, 5.473, 8.934], [3.814, 6.812, 10.964], [5.764, 8.217, 10.983], [5.763, 9.54, 8.948], [3.864, 5.441, 12.971], [3.848, 6.77, 14.944], [5.734, 8.19, 14.936], [5.763, 9.537, 12.967], [0.003, 0.003, 16.866], [0.002, 1.363, 18.785], [1.922, 2.716, 18.797], [1.92, 4.059, 16.869], [-0.0, -0.003, 20.704], [0.0, 1.354, 22.627], [1.921, 2.712, 22.628], [1.921, 4.075, 20.713], [0.0, -0.001, 24.551], [0.0, 1.36, 26.472], [1.921, 2.716, 26.463], [1.921, 4.072, 24.544], [-0.0, -0.002, 28.39], [0.002, 1.354, 30.313], [1.921, 2.696, 30.28], [1.921, 4.074, 28.38], [0.003, 5.409, 16.904], [0.002, 6.785, 18.804], [1.919, 8.14, 18.793], [1.921, 9.516, 16.89], [-0.0, 5.429, 20.72], [-0.0, 6.79, 22.634], [1.92, 8.148, 22.632], [1.921, 9.504, 20.71], [0.0, 5.429, 24.548], [-0.0, 6.786, 26.465], [1.92, 8.143, 26.471], [1.921, 9.504, 24.552], [0.0, 5.426, 28.38], [-0.001, 6.81, 30.272], [1.92, 8.15, 30.298], [1.92, 9.51, 28.386], [3.839, -0.011, 16.907], [3.84, 1.364, 18.805], [5.76, 2.714, 18.791], [5.761, 4.078, 16.877], [3.842, -0.004, 20.715], [3.841, 1.354, 22.634], [5.761, 2.712, 22.631], [5.762, 4.073, 20.712], [3.841, -0.002, 24.554], [3.841, 1.36, 26.472], [5.761, 2.716, 26.474], [5.762, 4.072, 24.55], [3.841, -0.003, 28.387], [3.839, 1.354, 30.307], [5.761, 2.696, 30.305], [5.762, 4.072, 28.397], [3.837, 5.424, 16.864], [3.839, 6.785, 18.785], [5.763, 8.138, 18.796], [5.762, 9.526, 16.906], [3.841, 5.431, 20.708], [3.841, 6.79, 22.627], [5.762, 8.147, 22.631], [5.762, 9.502, 20.711], [3.841, 5.429, 24.545], [3.841, 6.786, 26.465], [5.762, 8.144, 26.462], [5.762, 9.505, 24.548], [3.841, 5.427, 28.384], [3.842, 6.811, 30.279], [5.762, 8.145, 30.273], [5.762, 9.511, 28.371]]}, "run_times": ["r²SCAN+rVV10 relaxation of a strained layer in VASP, 2 runs (4 to 32 atoms): 40 to 2,989 s each on 16 vCPUs (Intel Xeon).", "r²SCAN and HSE06 levels of a strained layer in VASP, 2 runs (4 to 32 atoms): 31 to 1,769 s each on 16 vCPUs (AMD EPYC, Intel Xeon).", "r²SCAN levels of a strained layer, without and with spin–orbit coupling, in VASP, 2 runs (4 to 32 atoms): 21 to 502 s each on 16 vCPUs (AMD EPYC, Intel Xeon).", "r²SCAN relaxation of the superlattice in VASP (128 atoms): 965 s on 60 vCPUs (AMD EPYC)."]}